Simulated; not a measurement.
{"material": "amorphous SiO₂/largely crystalline HfO₂ with an oxide layer of 50% La and 50% Mg", "family": "dipole layers between amorphous silica and largely crystalline hafnia", "design": {"dopant": "La", "codopant": "Mg", "share": 50}, "added_cations_1e14_per_cm2": {"La": 3.63, "Mg": 3.63}, "method": "Learned potentials made this structure. NEP89 quenched the two films, and PET-MAD relaxed them, and then, with every mass set to 25 u, melted the middle of the stack at 5000 K, held it at 3200 K for 4.5 ps, cooled it to 1400 K in 9 ps and then to 100 K, and relaxed it. r²SCAN at 500 eV (PAW, Γ point, dipole correction) then relaxed it for up to 12 steps, towards 0.12 eV/Å. Atoms tagged 0 stayed where the potentials put them, and those tagged 2 moved as one body. The undoped stacks' and crystalline oxides' values were calculated beforehand in the DFT code, with the same PAW files. A threshold shift is the vacuum step of a blank, which is the same stack with a layer of HfO₂, less this stack's.", "check_against_measurements": "This method missed its check: for six elements, differences between mean shifts were 0.32 V off, where 0.25 was allowed and predicting no change gives 0.44. That supports a large change's direction, and not its size. The other quantities are unchecked.", "limits": "There is no silicon channel, gate metal or fixed charge, and the layer was put at the interface by hand. The potentials have no explicit long-range electrostatics. PET-MAD's energies favour large dipoles more than r²SCAN's do, so it probably exaggerates differences between layers. The slab's free faces can set its gap. The melt's height is fixed by an assumed volume for each oxide, which the added thickness mostly repeats.", "note": "This is one small glass. Its step scatters from glass to glass by 0.6 to 1.2 V, depending on the layer, so only the mean of many is a prediction. A state's shares are as the DFT code divides it among the atoms, and another division would give other shares.", "zero_of_the_shifts": "The blank only adds HfO₂ to HfO₂, which should shift nothing, yet its vacuum step lies 0.26 ± 0.05 V from that of the stack with no layer, for an unknown cause. So the zero of these shifts is unsure by about that much, and those from the blank were mostly more negative than the measured ones.", "threshold_shift_of_all_cells_V": {"mean": -0.512, "standard_error": 0.077, "cells": 128, "mean_from_the_stack_with_no_layer": -0.247}, "r2SCAN": {"vacuum_step_hafnia_less_silica_eV": -0.9, "slab_gap_eV": 4.23, "highest_filled_state_shares": {"Si": 0.02, "O": 0.95, "Hf": 0.01, "La": 0.01, "Mg": 0.01}, "lowest_empty_state_shares": {"Si": 0.06, "O": 0.46, "Hf": 0.04, "La": 0.39, "Mg": 0.04}, "threshold_shift_V": -0.643, "largest_force_left_eV_per_angstrom": 0.069, "dopants": {"La": {"effective_coordination_number": 5.05, "oxygen_bond_angstrom": 2.419, "share_of_its_oxygens_on_Si": 0.37, "share_of_its_oxygens_on_Hf": 0.63}, "Mg": {"effective_coordination_number": 3.94, "oxygen_bond_angstrom": 1.998, "share_of_its_oxygens_on_Si": 0.67, "share_of_its_oxygens_on_Hf": 0.6}}, "Si_O_Si_bridges": 41, "oxygens_on_one_Si": 14, "O_O_bonds": 0}, "structure_from_the_learned_potentials": {"cell_angstrom": [10.5, 10.5, 29.0], "elements": "Si O Si Si Si O O O O Si O O Si O O O O O Si O O Si O O Si Si O Si O Si O O O O Si O O Si O Si O O O Si Si O Si Si Si O Si O O O Si O O O O O O O O Si O O O O O Si O O Hf O Hf O O O O O O Hf O O O Hf Hf O Hf O O Hf Hf Hf O O Hf O Hf O O Hf Hf Hf O Hf O O O Hf O O Hf Hf Hf O O O O O O Hf O O Hf O O O O O O O O O O Hf O O Hf Hf O O O O La La O O O O Mg Mg O O O O La O La Mg O Mg", "tags": "000010011100010000011100110110011101101110000110110000111001101111001000221212122212212122222111211121122122221122122121122111222221111112111111111111111111111111", "positions_angstrom": [[8.664, 9.329, 6.385], [10.185, 8.838, 6.324], [7.684, 6.596, 6.238], [7.259, 2.282, 8.664], [9.088, 7.51, 11.352], [2.057, 10.131, 6.306], [5.978, 1.662, 7.871], [1.862, 6.701, 11.768], [3.891, 8.425, 12.268], [2.798, 2.391, 9.249], [9.453, 3.037, 5.392], [3.985, 9.291, 7.782], [4.941, 5.082, 6.412], [10.332, 0.175, 9.713], [10.035, 4.465, 7.641], [1.264, 8.725, 8.37], [8.048, 9.364, 7.905], [1.68, 3.224, 8.438], [7.469, 8.053, 8.705], [4.447, 0.652, 12.422], [3.534, 7.462, 9.823], [1.057, 2.59, 11.787], [6.226, 5.941, 5.895], [8.746, 0.332, 5.775], [5.274, 4.431, 9.403], [2.753, 7.926, 11.19], [8.416, 2.32, 7.549], [9.315, 1.094, 10.676], [4.204, 3.174, 9.506], [5.539, 1.998, 6.325], [4.389, 0.881, 6.054], [9.728, 6.061, 11.808], [10.232, 8.183, 10.462], [7.891, 1.459, 9.91], [3.386, 0.126, 7.096], [2.293, 2.184, 10.778], [0.619, 5.138, 9.995], [2.026, 5.938, 6.259], [8.955, 0.444, 12.057], [4.926, 9.737, 11.838], [6.748, 3.709, 9.243], [6.88, 1.986, 5.402], [7.811, 8.13, 5.637], [4.512, 8.522, 9.083], [0.859, 4.606, 8.555], [10.177, 2.469, 10.917], [9.343, 9.792, 16.198], [1.22, 8.806, 6.749], [0.734, 5.53, 11.528], [5.29, 5.058, 10.896], [9.922, 4.499, 6.012], [8.8, 5.603, 5.616], [1.813, 5.718, 7.86], [5.887, 7.891, 8.564], [7.662, 3.871, 14.987], [1.186, 4.17, 12.275], [6.328, 9.307, 12.434], [4.932, 5.23, 8.015], [3.539, 5.602, 5.793], [1.928, 9.286, 10.827], [1.119, 1.637, 13.061], [0.9, 5.006, 5.495], [4.878, 9.661, 10.205], [0.668, 9.296, 9.782], [7.816, 7.673, 10.277], [6.81, 4.408, 13.652], [4.967, 3.49, 6.101], [1.839, 7.519, 6.006], [8.5, 7.951, 12.771], [8.409, 1.913, 5.978], [7.998, 6.759, 7.853], [3.024, 1.074, 8.339], [6.153, 5.214, 22.083], [7.265, 3.465, 21.792], [7.107, 8.688, 18.194], [9.986, 10.462, 21.595], [3.117, 2.152, 19.202], [7.596, 1.716, 23.606], [8.657, 5.118, 19.797], [4.787, 1.712, 23.558], [9.985, 3.458, 21.59], [3.489, 10.462, 23.181], [3.723, 1.494, 16.537], [2.017, 10.461, 21.789], [7.267, 10.467, 21.793], [1.841, 8.516, 17.377], [0.902, 1.712, 22.071], [0.247, 8.977, 16.203], [0.903, 8.712, 22.074], [2.345, 8.713, 23.604], [2.344, 1.714, 23.597], [8.741, 3.462, 23.179], [0.903, 5.211, 22.072], [9.861, 3.502, 19.495], [8.222, 3.057, 18.381], [5.729, 7.766, 14.651], [6.154, 8.716, 22.081], [5.935, 5.267, 19.894], [9.675, 6.941, 19.516], [8.061, 6.766, 18.182], [4.737, 10.465, 21.598], [4.536, 6.989, 19.507], [1.789, 5.217, 18.092], [8.74, 10.464, 23.181], [7.598, 5.213, 23.608], [1.909, 1.972, 17.422], [10.039, 1.713, 23.551], [4.788, 5.213, 23.557], [2.015, 6.962, 21.79], [6.151, 1.715, 22.082], [3.205, 8.945, 15.989], [5.544, 3.777, 17.81], [3.49, 6.961, 23.182], [3.487, 3.462, 23.181], [10.27, 10.303, 19.343], [9.984, 6.961, 21.591], [4.787, 8.712, 23.554], [1.535, 10.478, 18.201], [2.344, 5.212, 23.603], [6.343, 10.461, 17.784], [5.762, 1.878, 19.967], [8.743, 6.962, 23.182], [7.597, 8.718, 23.608], [0.552, 3.55, 17.889], [4.55, 3.464, 19.538], [2.653, 6.644, 16.969], [4.736, 6.962, 21.598], [10.039, 5.21, 23.547], [4.736, 3.462, 21.599], [2.016, 3.464, 21.786], [10.039, 8.707, 23.55], [8.713, 8.878, 19.411], [0.654, 8.563, 19.888], [5.905, 8.568, 19.912], [0.252, 1.688, 19.92], [4.569, 3.427, 15.951], [0.665, 5.238, 19.915], [7.265, 6.966, 21.798], [4.454, 7.194, 15.989], [7.259, 4.86, 18.276], [4.57, 5.33, 15.364], [9.214, 0.286, 17.535], [6.645, 2.749, 15.717], [3.354, 5.289, 19.389], [6.258, 6.815, 12.828], [5.345, 2.956, 12.353], [0.223, 6.712, 17.75], [7.883, 5.098, 16.155], [3.26, 8.391, 18.966], [5.542, 7.219, 17.686], [7.396, 1.59, 17.306], [10.134, 1.684, 14.395], [9.052, 3.218, 14.622], [8.986, 0.088, 14.849], [2.844, 3.854, 17.005], [8.23, 8.59, 16.384], [2.916, 0.624, 14.456], [1.122, 1.417, 15.715], [4.368, 0.114, 19.155], [9.026, 6.765, 16.457], [4.083, 2.757, 14.093], [8.056, 9.8, 13.24]]}, "structure_after_r2SCAN": {"cell_angstrom": [10.5, 10.5, 29.0], "elements": "Si O Si Si Si O O O O Si O O Si O O O O O Si O O Si O O Si Si O Si O Si O O O O Si O O Si O Si O O O Si Si O Si Si Si O Si O O O Si O O O O O O O O Si O O O O O Si O O Hf O Hf O O O O O O Hf O O O Hf Hf O Hf O O Hf Hf Hf O O Hf O Hf O O Hf Hf Hf O Hf O O O Hf O O Hf Hf Hf O O O O O O Hf O O Hf O O O O O O O O O O Hf O O Hf Hf O O O O La La O O O O Mg Mg O O O O La O La Mg O Mg", "tags": "000010011100010000011100110110011101101110000110110000111001101111001000221212122212212122222111211121122122221122122121122111222221111112111111111111111111111111", "positions_angstrom": [[8.664, 9.329, 6.385], [10.185, 8.838, 6.324], [7.684, 6.596, 6.238], [7.259, 2.282, 8.664], [9.043, 7.481, 11.349], [2.057, 10.131, 6.306], [5.978, 1.662, 7.871], [1.826, 6.669, 11.755], [3.814, 8.38, 12.234], [2.801, 2.394, 9.237], [9.453, 3.037, 5.392], [3.985, 9.291, 7.782], [4.941, 5.082, 6.412], [10.295, 0.145, 9.68], [10.035, 4.465, 7.641], [1.264, 8.725, 8.37], [8.048, 9.364, 7.905], [1.68, 3.224, 8.438], [7.469, 8.053, 8.705], [4.316, 0.576, 12.429], [3.506, 7.455, 9.786], [0.98, 2.592, 11.707], [6.226, 5.941, 5.895], [8.746, 0.332, 5.775], [5.277, 4.436, 9.39], [2.7, 7.889, 11.145], [8.416, 2.32, 7.549], [9.295, 1.093, 10.622], [4.213, 3.162, 9.497], [5.539, 1.998, 6.325], [4.389, 0.881, 6.054], [9.678, 6.033, 11.806], [10.189, 8.148, 10.444], [7.861, 1.409, 9.878], [3.386, 0.126, 7.096], [2.297, 2.219, 10.778], [0.588, 5.151, 9.981], [2.026, 5.938, 6.259], [8.967, 0.481, 12.036], [4.826, 9.692, 11.826], [6.751, 3.714, 9.23], [6.88, 1.986, 5.402], [7.811, 8.13, 5.637], [4.512, 8.522, 9.083], [0.859, 4.606, 8.555], [10.147, 2.49, 10.762], [8.851, 9.789, 16.009], [1.22, 8.806, 6.749], [0.682, 5.516, 11.519], [5.22, 5.114, 10.842], [9.922, 4.499, 6.012], [8.8, 5.603, 5.616], [1.813, 5.718, 7.86], [5.887, 7.891, 8.564], [7.242, 3.808, 14.812], [1.112, 4.146, 12.252], [6.241, 9.239, 12.346], [4.932, 5.23, 8.015], [3.539, 5.602, 5.793], [1.87, 9.258, 10.826], [0.899, 1.582, 12.917], [0.9, 5.006, 5.495], [4.807, 9.676, 10.192], [0.624, 9.266, 9.77], [7.786, 7.66, 10.271], [6.455, 4.404, 13.47], [4.967, 3.49, 6.101], [1.839, 7.519, 6.006], [8.451, 7.935, 12.758], [8.409, 1.913, 5.978], [7.998, 6.759, 7.853], [3.024, 1.074, 8.339], [5.542, 5.191, 21.826], [6.654, 3.441, 21.536], [6.55, 8.645, 17.945], [9.375, 10.438, 21.338], [2.543, 2.138, 18.974], [6.984, 1.692, 23.35], [8.092, 5.098, 19.545], [4.176, 1.688, 23.302], [9.374, 3.434, 21.334], [2.878, 10.438, 22.925], [3.227, 1.461, 16.39], [1.406, 10.437, 21.533], [6.656, 10.443, 21.536], [1.323, 8.466, 17.134], [0.29, 1.688, 21.815], [-0.256, 8.967, 15.98], [0.292, 8.688, 21.817], [1.734, 8.689, 23.347], [1.733, 1.691, 23.341], [8.13, 3.438, 22.923], [0.292, 5.187, 21.816], [9.291, 3.473, 19.236], [7.659, 3.03, 18.127], [5.368, 7.657, 14.518], [5.543, 8.692, 21.824], [5.364, 5.243, 19.654], [9.115, 6.92, 19.263], [7.514, 6.742, 17.924], [4.126, 10.441, 21.342], [3.969, 6.95, 19.252], [1.232, 5.182, 17.837], [8.129, 10.44, 22.924], [6.986, 5.189, 23.352], [1.345, 1.94, 17.2], [9.428, 1.689, 23.294], [4.176, 5.19, 23.3], [1.404, 6.938, 21.534], [5.54, 1.691, 21.825], [2.715, 8.891, 15.75], [4.983, 3.795, 17.57], [2.878, 6.937, 22.926], [2.876, 3.438, 22.925], [9.734, 10.273, 19.11], [9.373, 6.937, 21.334], [4.176, 8.688, 23.297], [1.019, 10.432, 17.988], [1.733, 5.188, 23.346], [5.814, 10.416, 17.505], [5.191, 1.863, 19.703], [8.132, 6.938, 22.925], [6.986, 8.694, 23.351], [-0.008, 3.513, 17.634], [3.976, 3.44, 19.293], [2.14, 6.601, 16.736], [4.125, 6.938, 21.341], [9.428, 5.186, 23.291], [4.125, 3.438, 21.342], [1.405, 3.44, 21.529], [9.428, 8.683, 23.293], [8.161, 8.853, 19.148], [0.089, 8.518, 19.64], [5.336, 8.538, 19.647], [-0.311, 1.668, 19.663], [4.03, 3.411, 15.758], [0.088, 5.209, 19.652], [6.654, 6.942, 21.541], [3.947, 7.129, 15.718], [6.708, 4.842, 18.043], [4.024, 5.274, 15.087], [8.713, 0.287, 17.333], [6.152, 2.726, 15.478], [2.781, 5.258, 19.14], [6.126, 6.739, 12.741], [4.955, 2.937, 12.279], [-0.31, 6.694, 17.495], [7.428, 5.05, 15.941], [2.708, 8.362, 18.726], [4.994, 7.154, 17.436], [6.902, 1.531, 17.04], [9.742, 1.619, 14.113], [8.617, 3.128, 14.434], [8.521, 0.135, 14.696], [2.279, 3.818, 16.744], [7.738, 8.591, 16.165], [2.56, 0.524, 14.334], [0.658, 1.308, 15.497], [3.812, 0.096, 18.864], [8.525, 6.752, 16.226], [3.594, 2.698, 13.916], [7.917, 9.784, 13.066]]}, "run_times": ["melt and quench of 2 cells with the learned potential PET-MAD, 64 runs (162 atoms): 2,331 to 4,431 s each on 4 vCPUs (AMD EPYC, Intel Xeon).", "r²SCAN relaxation, 128 runs (162 atoms): 132 to 919 s each on 16 vCPUs (AMD EPYC, Intel Xeon).", "HSE06 single point, 4 runs (162 atoms): 407 to 680 s each on 16 vCPUs (AMD EPYC, Intel Xeon)."]}